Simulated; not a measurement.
{"formula": "RaPb2O2Te", "space_group": "P2_1/m", "property": "effective masses", "method": {"name": "r²SCAN+rVV10 without spin–orbit coupling or phonons, as the bare bands' conductivity masses, averaged over each edge's carriers at 300 K", "program": "The DFT code and BoltzTraP2 26.3.1", "known_error": "Without spin–orbit coupling, masses in compounds of Tl, Pb, Bi, Po or At can be far off, and in our tests on two lead chalcogenides were about four times the measured ones or more."}, "notes": ["A carrier's mass is the harmonic mean over directions.", "The distance to the next band is the least at one k-point, among the states within 0.1 eV of the edge.", "Spin–orbit coupling on its heavy atoms can change the masses markedly.", "Coordinates of k are in the reciprocal axes of the conventional cell.", "The remaining notes are on the crystal's structure and ground state.", "Nearly all the compounds of Ra from which the hull is built are copies of like elements' compounds, so a missing competing phase is likelier than usual.", "Without spin–orbit coupling, the gap in r²SCAN+rVV10 of a compound of Pb, Bi or Po can be far wider than the real one, as it is in PbTe and Bi₂Te₃.", "With spin–orbit coupling a gap in r²SCAN+rVV10 is usually too narrow, so it needn't be nearer the real one than the gap without."], "values": {"electron_mass_mₑ": 0.53, "electron_masses_by_direction_mₑ": {"at 2° from c": 0.38, "at 2° from the normal to the bc plane": 0.43, "along b": 1.3}, "electron_density_of_states_mass_mₑ": 0.93, "effective_density_of_conduction_states_at_300_K_per_cm3": 2.2e+19, "conduction_bottom_at": "near k = (0.3, 0, −0.57)", "distance_to_the_next_conduction_band_eV": 0.25, "hole_mass_mₑ": 0.9, "hole_masses_by_direction_mₑ": {"along b": 0.45, "along a": 1.2, "normal to the ab plane": 3.8}, "hole_density_of_states_mass_mₑ": 2.2, "effective_density_of_valence_states_at_300_K_per_cm3": 8.2e+19, "valence_top_at": "zone-boundary point k = (0, 0.5, 0.5)", "distance_to_the_next_valence_band_eV": 0.0}, "structure": {"cell": {"a": 7.271, "b": 6.204, "c": 7.47, "beta": 103.5}, "sites": [["Ra", "2e", 0.1795, 0.25, 0.4331], ["Pb", "2e", 0.0955, 0.25, 0.9104], ["Pb", "2e", 0.6457, 0.25, 0.193], ["O", "4f", 0.1289, 0.5033, 0.7155], ["Te", "2e", 0.6581, 0.25, 0.7771]], "relaxed_in": "r²SCAN+rVV10", "starting_structure": "a guess, made by putting other elements into another crystal's structure, with its cell estimated from like compounds, by learned potentials and a fit to DFT's volumes"}, "ground_state": {"method": "r²SCAN+rVV10", "program": "dft", "energy_above_hull_meV_per_atom": 0, "magnetic_order": "none"}, "notes_on_the_results": {"notes": ["Two bands meet at the valence top, to within 5 meV."]}, "run_times": {"this_property": ["r²SCAN+rVV10 single point with band energies, 6 runs (12 atoms, 36 k-points): from 18 s (bands at 261 k-points) to 77 s (bands at 320 k-points) on 16 vCPUs, summing to 4.0 min.", "r²SCAN+rVV10 single point with band energies (12 atoms, 36 k-points, bands at 2 k-points): 41 s on 4 vCPUs (Intel Xeon).", "BoltzTraP2, band interpolation and Boltzmann transport (12 atoms, 5 bands, 813 irreducible k-points): 48 s on 4 vCPUs (AMD EPYC).", "Together these used 69 vCPU-minutes."]}}